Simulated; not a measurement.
{"formula": "CdCr2S4", "space_group": "Fd-3m", "property": "relaxed structure and ground state", "method": {"name": "r²SCANh", "program": "dft", "in_general": "The crystal is relaxed with density functional theory in a plane-wave PAW code, using r²SCANh, a hybrid of r²SCAN with a tenth of exact exchange, with spin. DFT starts from a learned potential's guess (PET-MAD or PET-OMat) where that lies near the starting structure, and from the starting structure too where the guess goes far. A few collinear magnetic orders are tried wherever a moment survives, and the relaxation keeps the starting symmetry unless such an order lowers it. All this is at 0 K, for perfectly ordered crystals, without zero-point energy, spin–orbit coupling, a Hubbard U or long-range dispersion forces. Here r²SCAN relaxes each crystal first and searches its magnetic orders. r²SCANh then relaxes it again on a coarser k-mesh, and its energy is corrected to the usual mesh by the change that r²SCAN shows between the two. That leaves an error of about 2 meV per atom in an insulator, and up to 20 in a metal. Where both functionals give a crystal no moments and a gap of over 0.15 eV, and r²SCAN shows that the coarser mesh displaces its structure, that is corrected in the same way."}, "caution": "Some of these results are doubtful; see the notes after them.", "structure": {"origin_choice": 2, "cell": {"a": 10.278}, "sites": [["Cd", "8a", 0.125, 0.125, 0.125], ["Cr", "16d", 0.5, 0.5, 0.5], ["S", "32e", 0.265, 0.265, 0.265]], "relaxed_in": "r²SCANh", "starting_structure": "a measured one from the Crystallography Open Database", "before_relaxation": {"space_group": "Fd-3m", "origin_choice": 2, "cell": {"a": 10.217}, "sites": [["Cd", "8a", 0.125, 0.125, 0.125], ["Cr", "16d", 0.5, 0.5, 0.5], ["S", "32e", 0.2643, 0.2643, 0.2643]]}}, "values": {"volume_Å3_per_atom": 19.39, "density_g_per_cm3": 4.22, "formation_energy_eV_per_atom": -1.081, "band_gap_eV": 2.02, "least_direct_gap_eV": 2.13, "magnetic_order": "ferromagnetic", "net_spin_moment_μB_per_formula_unit": 6.0, "largest_atomic_spin_moment_μB": 2.85}, "measured": ["Measured at an unlisted temperature: a = 10.217 Å (Physik (Berlin) 180, 244, 1992; COD 1541138). The relaxed volume is 1.8% larger. In the measured cell, the relaxed fractional coordinates put every atom within 0.02 Å of its measured place."], "notes_on_the_results": {"notes": ["Relaxed CdCr₂S₄: space group Fd-3m, 14 atoms in the primitive cell, 19.39 Å³ per atom, 4.22 g/cm³", "Neighbours: Cd has 4 S at 2.49 Å [CdS₄ tetrahedron]. Cr has 6 S at 2.43 Å [CrS₆ octahedron, angles 82 to 98°]. S has 3 Cr at 2.43 Å and 1 Cd at 2.49 Å. The shortest Cr–Cr distance is 3.63 Å.", "Formation energy: −1.081 eV per atom, from hcp Cd (space group P6_3/mmc), antiferromagnetic bcc Cr (space group Im-3m) and orthorhombic S₈ (space group Fddd).", "Magnetism: ferromagnetic, with a net moment of 6.00 μB per formula unit (μ₀M = 0.515 T). The moments within atomic spheres, whose radii are about 0.4 of each atom's shortest bond and so grow with it, are Cr 2.85, S −0.08 μB. r²SCAN searched the magnetic orders from six collinear starts, and its best with opposed spins was then relaxed in r²SCANh too. In r²SCANh that lies 13.7 meV per Cr above parallel spins. In r²SCAN itself, the best order with opposed spins lies 12.9 meV per Cr above parallel spins.", "r²SCAN had relaxed the crystal to 19.42 Å³ per atom.", "In our tests HSE06 gave gaps of over 1 eV to several magnetic chalcogenides of V to Ni that may really be metals. So this one's gap may be false too, and its energy and structure are less sure than usual.", "Band gap (r²SCANh): 2.02 eV, from the top of the valence bands at Γ in the majority spin to the bottom of the conduction bands at Γ in the other. The least direct gap within one spin is 2.13 eV, at Γ. On this structure r²SCAN's gap is 1.31 eV, from a point near k = (0.33, 0.33, 0) to Γ, and its least direct gap within one spin is 1.43 eV. Here k is in the reciprocal axes of the conventional cell."], "on_the_method": {"caveats": ["In our tests HSE06 gave gaps of over 1 eV to several magnetic chalcogenides of V to Ni that may really be metals. So this one's gap may be false too, and its energy and structure are less sure than usual."]}}, "run_times": {"this_calculation": ["r²SCAN single point, 13 runs: from 3 s (14 atoms, 3×3×3 k-mesh, light settings) to 53 s (14 atoms, 6×6×6 k-mesh, spin-polarised) on 4 vCPUs, summing to 4.6 min.", "r²SCAN single point, 2 runs (28 atoms, 108 k-points, spin-polarised): 20 s each on 16 vCPUs (AMD EPYC).", "r²SCAN relaxation, 2 runs (spin-polarised): 21 s (14 atoms, 4×4×4 k-mesh, 5 steps) and 78 s (28 atoms, 25 k-points, 4 steps) on 16 vCPUs (Intel Xeon).", "r²SCANh single point, 4 runs (spin-polarised): from 54 s (14 atoms, 32 k-points) to 5.8 min (28 atoms, 16 k-points) on 16 vCPUs (AMD EPYC), summing to 11 min.", "PBEsol+U single point, 2 runs (spin-polarised): 9 s (14 atoms, 2×2×2 k-mesh) and 18 s (28 atoms, 4 k-points) on 4 vCPUs (AMD EPYC).", "r²SCANh relaxation, 2 runs (spin-polarised): 3.2 min (14 atoms, 32 k-points, 3 steps) and 7.4 min (28 atoms, 16 k-points, 4 steps) on 16 vCPUs (AMD EPYC).", "r²SCAN single point with band energies (14 atoms, 5×5×5 k-mesh, bands at 22 k-points, spin-polarised): 8 s on 16 vCPUs (AMD EPYC).", "r²SCAN single point with band energies (14 atoms, 5×5×5 k-mesh, bands at 9 k-points, spin-polarised): 18 s on 4 vCPUs (AMD EPYC).", "r²SCANh single point with band energies (14 atoms, 3×3×3 k-mesh, bands at 3 k-points, spin-polarised): 81 s on 16 vCPUs (Intel Xeon).", "Together these used 7.2 vCPU-hours."]}}